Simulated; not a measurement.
{"formula": "Fe7Ti5O18", "space_group": "P1", "property": "band gap and magnetic moments under pressure", "method": {"name": "r²SCAN+U (U = 2.5 eV on Fe and 1.4 eV on Ti), from cells of slightly less and more volume with the shape and atoms relaxed, at 0 K", "program": "dft", "known_error": "In our tests of r²SCAN on nine mostly stiff crystals without moments, the gap's dE/d ln V was on average 1.0 eV from the measured one and its dE/dP 7 meV per GPa, though a soft crystal's error per GPa can be many times that, and those tests say nothing of a magnet's slopes."}, "notes": ["The remaining notes are on the crystal's structure and ground state.", "In our tests on oxides, the gap in r²SCAN with a U missed measured ones by 0.5 eV on average, and was about as often too wide as too narrow.", "r²SCAN+U can choose the wrong magnetic order, or give one to a crystal that really has none."], "values": {"gap_slope_with_pressure_meV_per_GPa": -11.9, "gap_slope_with_log_volume_eV": 2.23, "least_direct_gap_slope_with_log_volume_eV": 2.28, "log_moment_slope_with_log_volume": 0.05, "hydrostatic_bulk_modulus_GPa": 187}, "structure": {"cell": {"a": 5.544, "b": 7.494, "c": 8.835, "alpha": 112.75, "beta": 105.99, "gamma": 96.18}, "sites": [["Fe", "1a", 0, 0, 0], ["Fe", "1a", -0.0015, 0.5089, 0.0079], ["Fe", "1a", 0.2341, 0.8812, 0.3364], ["Fe", "1a", 0.3256, 0.833, 0.6626], ["Fe", "1a", 0.5762, 0.2083, 0.0042], ["Fe", "1a", 0.6563, 0.1744, 0.3355], ["Fe", "1a", 0.9024, 0.5516, 0.6688], ["Ti", "1a", 0.2337, 0.3718, 0.3346], ["Ti", "1a", 0.3235, 0.3404, 0.673], ["Ti", "1a", 0.5821, 0.7189, 0.0042], ["Ti", "1a", 0.6517, 0.6736, 0.3346], ["Ti", "1a", 0.9083, 0.0499, 0.6703], ["O", "1a", -0.0145, 0.3146, 0.1146], ["O", "1a", 0.0065, 0.3274, 0.7558], ["O", "1a", 0.0247, 0.3436, 0.46], ["O", "1a", 0.2208, 0.0431, 0.8725], ["O", "1a", 0.2103, 0.0631, 0.5786], ["O", "1a", 0.2525, 0.0857, 0.2309], ["O", "1a", 0.3331, 0.6388, 0.7851], ["O", "1a", 0.3482, 0.6535, 0.428], ["O", "1a", 0.3783, 0.6852, 0.1357], ["O", "1a", 0.5487, 0.3905, 0.232], ["O", "1a", 0.5215, 0.374, 0.5417], ["O", "1a", 0.5628, 0.3994, 0.8952], ["O", "1a", 0.6548, 0.9749, 0.4516], ["O", "1a", 0.6765, 0.9967, 0.0911], ["O", "1a", 0.7055, 0.0195, 0.8024], ["O", "1a", 0.8684, 0.7141, 0.2156], ["O", "1a", 0.8852, 0.7145, 0.9168], ["O", "1a", 0.8978, 0.7432, 0.559]], "relaxed_in": "r²SCAN+U (U = 2.5 eV on Fe and 1.4 eV on Ti)", "starting_structure": "a calculated one from the Materials Project"}, "ground_state": {"method": "r²SCAN+U", "program": "dft", "energy_above_hull_meV_per_atom": 11, "band_gap_eV": 0.92, "magnetic_order": "ferrimagnetic"}, "notes_on_the_results": {"notes": ["With 2% less and more volume (steps of 0.02 in ln V), and the shape and atoms relaxed, in the same magnetic order, the pressure changes by +3.92 and −3.57 GPa, which is a bulk modulus of 187 GPa. Each 1% of volume changes a by 0.41%, b by 0.34% and c by 0.28%, and the angles too.", "The r²SCAN+U gap changes by −43 meV when squeezed and by +46 meV when stretched, so dE/d ln V is 2.23 eV and dE/dP is −11.9 meV per GPa.", "The least direct gap changes by −44 meV when squeezed and by +47 meV when stretched, so its dE/d ln V is 2.28 eV and its dE/dP is −12.2 meV per GPa.", "The integral of the spin density's size, which is 0.97 μB per atom, changes by −0.11% when squeezed and by +0.10% when stretched, so d ln m/d ln V is 0.05. The net moment doesn't change."]}, "run_times": {"this_property": ["r²SCAN+U relaxation in a fixed cell, 9 runs (30 atoms, 140 k-points, spin-polarised): from 5.7 min (2 steps) to 22 min (7 steps) on 16 vCPUs (Intel Xeon), summing to 2.0 h.", "r²SCAN+U single point with band energies, 3 runs (30 atoms, 140 k-points, bands at 68 k-points, spin-polarised): 2.5 to 3.1 min each on 16 vCPUs (Intel Xeon), summing to 8.1 min.", "Together these used 34 vCPU-hours."]}}